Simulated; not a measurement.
{"formula": "Cs3Sb2Cl9", "space_group": "P-3m1", "property": "the gap and the moments in a hybrid functional", "method": {"name": "a hybrid functional, starting from the crystal as relaxed in r²SCAN+rVV10", "program": "dft", "settings": {"hybrid": "PBE0"}, "run_in": "PBE0", "as_run": ["The DFT code calculated the crystal as relaxed in r²SCAN+rVV10, with no atom moved, in PBE0, which has 25% exact exchange at every range, with the rest of exchange and correlation from PBE."], "in_general": "Bands and any moments are made self-consistent in the hybrid from the ground state's magnetic order, with atoms held and without spin–orbit coupling. The less a crystal screens, the more exact exchange it needs. In our tests against 125 nonmagnetic solids' measured gaps, HSE06 was mostly nearer where PBE0 gave under 5 eV, which averaged 0.5 too wide. PBE0 was nearer above. Beyond 6.5 eV both fell short. The DFT code gives the levels and the moments, and our own scripts find the band edges among them."}, "notes": ["The DFT code calculated the crystal as relaxed in r²SCAN+rVV10, with no atom moved, in PBE0, which has 25% exact exchange at every range, with the rest of exchange and correlation from PBE."], "values": {"band_gap_by_PBE0_in_eV": 3.56}, "structure": {"cell": {"a": 7.497, "c": 9.232}, "sites": [["Cs", "1a", 0, 0, 0], ["Cs", "2d", "1/3", "2/3", 0.3311], ["Sb", "2d", "1/3", "2/3", 0.8094], ["Cl", "3e", 0.5, 0, 0], ["Cl", "6i", 0.1714, 0.8286, 0.6611]], "relaxed_in": "r²SCAN+rVV10", "starting_structure": "a measured one from the Crystallography Open Database"}, "notes_on_the_results": {"notes": ["Band gap (PBE0): 3.56 eV, indirect, from Γ to a point near k = (0, 0.17, 0.42). The least direct gap is 3.66 eV, at Γ. r²SCAN+rVV10's own gap is 2.44 eV, and its least direct gap is 2.53 eV. Here k is in the reciprocal axes of the conventional cell."]}, "run_times": {"this_calculation": ["PBE0 single point with band energies (14 atoms, 18 k-points, bands at 3 k-points): 48 s on 16 vCPUs (AMD EPYC)."]}}